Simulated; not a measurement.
{"formula": "KBaUBr6", "space_group": "P-31c", "property": "band gap", "method": {"name": "HSE06, without phonons or spin–orbit coupling", "program": "dft", "known_error": "We have no test on such magnets, and in our tests on four magnetic dioxides of actinides HSE06 missed the measured gap by 0.3 eV on average."}, "notes": ["Spin–orbit coupling, which is left out, splits a partly filled f shell, and may change this gap markedly.", "The remaining notes are on the crystal's structure and ground state.", "The ground state's moments on uranium are the spins alone, without the orbital moments that spin–orbit coupling brings. The real moments on uranium, and their order, may be quite different, or they may vanish.", "r²SCAN+U can choose the wrong magnetic order, or give one to a crystal that really has none."], "caution": "The crystal's structure or ground state is in some doubt; see the notes after the results.", "structure": {"cell": {"a": 8.055, "c": 13.403}, "sites": [["K", "2b", 0, 0, 0], ["Ba", "2c", "1/3", "2/3", 0.25], ["U", "2d", "2/3", "1/3", 0.25], ["Br", "12i", 0.0282, 0.3698, 0.6272]], "relaxed_in": "r²SCAN+U (U = 1 eV on uranium)", "starting_structure": "a calculated one from the Alexandria database"}, "values": {"band_gap_eV": 3.2, "gap_type": "direct", "valence_top_at": "M", "conduction_bottom_at": "M", "least_direct_gap_eV": 3.2, "band_gap_with_spin_orbit_eV": null, "sizes_of_the_largest_moments_within_atomic_spheres_μB": {"U": 2.79}}, "ground_state": {"method": "r²SCAN+U", "program": "dft", "energy_above_hull_meV_per_atom": 56, "band_gap_eV": 2.55, "band_gap_with_spin_orbit_eV": 2.3, "magnetic_order": "ferromagnetic", "kind_of_order_is_decided_in_this_method": false}, "notes_on_the_results": {"notes": ["Both edges belong to the majority spin.", "HSE06 with spin–orbit coupling isn't set up here for magnets. The change that the coupling makes in r²SCAN+U would leave a gap of 2.95 eV, but what it does to this partly filled shell there needn't hold in HSE06.", "The remaining notes are on the crystal's structure and ground state.", "The magnetic order is undecided, since the lowest states are too close to rank with confidence. The spins lie 8.1 Å or more apart and hardly couple, so they would be paramagnetic at all but the lowest temperatures."]}, "run_times": {"this_property": ["HSE06 single point with band energies (18 atoms, 12 k-points, bands at 2 k-points, spin-polarised): 7.1 min on 16 vCPUs (Intel Xeon).", "HSE06 single point with band energies (18 atoms, 12 k-points, bands at 2 k-points, spin-polarised): 4.7 min on 32 vCPUs (Intel Xeon).", "PBEsol+U single point, 4 runs (18 atoms, 2×2×2 k-mesh, spin-polarised): 29 s to 5.7 min each on 4 vCPUs (Intel Xeon), summing to 9.0 min.", "PBEsol+U single point, 2 runs (18 atoms, 2×2×2 k-mesh, spin-polarised): 28 s to 2.5 min each on 16 vCPUs.", "PBEsol+U search for the lowest filling of the orbitals (18 atoms, 2×2×2 k-mesh, spin-polarised, light settings): 12 min on 4 vCPUs (Intel Xeon).", "Together these used 6.6 vCPU-hours."]}}